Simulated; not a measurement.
{"material": "amorphous SiO₂/largely crystalline HfO₂ with an oxide layer of 50% Dy and 50% Ra, at 3.6×10¹⁴ cations/cm²", "family": "thinner and thicker dipole layers between amorphous silica and largely crystalline hafnia", "design": {"dopant": "Ra", "codopant": "Dy", "share": 50, "cations": 4}, "added_cations_1e14_per_cm2": {"Dy": 1.81, "Ra": 1.81}, "method": "Learned potentials made this structure. NEP89 quenched the two films, and PET-MAD relaxed them, and then, with every mass set to 25 u, melted the middle of the stack at 5000 K, held it at 3200 K for 4.5 ps, cooled it to 1400 K in 9 ps and then to 100 K, and relaxed it. r²SCAN in our DFT code at 500 eV (PAW, Γ point, dipole correction) then relaxed it for up to 12 steps, towards 0.12 eV/Å. Atoms tagged 0 stayed where the potentials put them, and those tagged 2 moved as one body. The undoped stacks' and crystalline oxides' values were calculated beforehand in our DFT code, with the same PAW files. A threshold shift is the vacuum step of a blank, which is the same stack with a layer of HfO₂, less this stack's. The learned potential is poor for open 4f shells, so it melted Y in place of Dy, and only the DFT relaxation tells the two apart. There Dy is trivalent, with its 4f electrons held in the core, so their levels are left out of the gap. The blank's layer has as many cations as this one. What HSE06 adds to the blank is taken from a blank with eight. No cell was tested for whether bonds still join the silica to the hafnia.", "check_against_measurements": "At this dose the method failed its check. With La, Al and Y, mean shifts from the blank were 0.165 V off, where predicting no shift gives 0.166, though the three came out in the measured order. From the stack with no layer, which wasn't the check's zero, they were 0.05 V off. The measured values were interpolated or scaled from other doses, and the other elements and quantities are unchecked at this one. Measured with Dy alone, in other stacks: about −0.25 V from a 1 nm cap, of which an unknown share reached the interface (Van Elshocht et al., Journal of Vacuum Science and Technology B 27, 209, 2009). No measured shift was compared for Ra.", "limits": "There is no silicon channel, gate metal or fixed charge, and the layer was put at the interface by hand. The potentials have no explicit long-range electrostatics. PET-MAD's energies favour large dipoles more than r²SCAN's do, so it probably exaggerates differences between layers. The slab's free faces can set its gap. The melt's height is fixed by an assumed volume for each oxide, which the added thickness mostly repeats.", "note": "This is one small glass. Its step scatters from glass to glass by 0.6 to 1.2 V, depending on the layer, so only the mean of many is a prediction. A state's shares are as our DFT code divides it among the atoms, and another division would give other shares.", "caution": "Some of these results are doubtful; see the notes after them.", "zero_of_the_shifts": "The blank only adds HfO₂ to HfO₂, which should shift nothing, yet its vacuum step lies 0.21 ± 0.05 V from that of the stack with no layer, for an unknown cause. So the zero of these shifts is unsure by about that much, and those from the blank were mostly more negative than the measured ones.", "threshold_shift_of_all_cells_V": {"mean": -0.518, "standard_error": 0.079, "cells": 128, "mean_from_the_stack_with_no_layer": -0.305}, "r2SCAN": {"vacuum_step_hafnia_less_silica_eV": -0.566, "slab_gap_eV": 4.281, "highest_filled_state_shares": {"Si": 0.0, "O": 0.94, "Hf": 0.06, "Ra": 0.0, "Dy": 0.0}, "lowest_empty_state_shares": {"Si": 0.0, "O": 0.43, "Hf": 0.54, "Ra": 0.02, "Dy": 0.0}, "threshold_shift_V": -0.966, "largest_force_left_eV_per_angstrom": 0.09, "dopants": {"Dy": {"effective_coordination_number": 5.01, "oxygen_bond_angstrom": 2.224, "share_of_its_oxygens_on_Si": 0.5, "share_of_its_oxygens_on_Hf": 0.5}, "Ra": {"effective_coordination_number": 6.67, "oxygen_bond_angstrom": 2.838, "share_of_its_oxygens_on_Si": 0.19, "share_of_its_oxygens_on_Hf": 0.81}}, "Si_O_Si_bridges": 44, "oxygens_on_one_Si": 8, "O_O_bonds": 0}, "structure_from_the_learned_potentials": {"cell_angstrom": [10.5, 10.5, 28.0], "elements": "Si O O Si O O O O O O O O O O Si O O O O Si O Si O Si O O O Si O O Si O Si Si O O O O O Si O O Si Si Si Si Si O O O O O O Si Si O O O Si Si Si Si O O O O O O Si Si O O O O Hf O O Hf Hf O O Hf O O O O O Hf Hf O O Hf Hf O O Hf O O O O O Hf O O O Hf Hf Hf O O Hf O O O Hf O O O O O O O O Hf O Hf Hf Hf Hf O O O O O O O O Hf Hf Hf Hf O O O Ra O O O Ra Dy Dy O O", "tags": "100111110011010010000000101011011001100100010100000110010011110011111001221221222221111112221121211121212221121212221122112211212111221212221111111111111", "positions_angstrom": [[5.342, 5.174, 10.046], [6.033, 1.217, 6.446], [3.886, 8.082, 8.762], [3.039, 4.531, 11.892], [0.521, 1.941, 11.865], [0.146, 7.451, 11.798], [10.37, 0.709, 9.559], [6.592, 4.217, 10.213], [4.447, 2.524, 8.173], [1.002, 2.716, 5.41], [2.737, 3.115, 12.562], [6.692, 1.628, 10.118], [8.086, 0.843, 8.132], [1.715, 7.835, 9.993], [3.244, 1.565, 8.702], [6.092, 9.52, 7.978], [1.681, 5.34, 11.661], [9.304, 9.105, 8.181], [6.905, 5.936, 6.175], [1.547, 9.244, 6.013], [5.449, 5.414, 8.425], [9.769, 4.477, 8.642], [0.288, 3.91, 7.542], [2.596, 6.413, 6.136], [6.652, 0.468, 12.44], [10.462, 9.365, 5.734], [8.148, 10.003, 10.408], [6.982, 0.121, 7.148], [6.577, 5.185, 13.678], [3.923, 4.493, 10.509], [2.14, 1.703, 6.024], [9.605, 5.35, 12.44], [5.419, 6.02, 12.904], [4.805, 9.402, 8.949], [7.857, 9.764, 6.08], [8.893, 3.308, 9.49], [3.891, 5.388, 13.002], [8.753, 5.523, 7.952], [1.642, 5.239, 5.538], [1.422, 2.376, 13.202], [5.622, 3.816, 6.274], [9.032, 7.354, 6.117], [8.516, 5.862, 6.388], [6.843, 1.944, 13.152], [4.952, 2.414, 6.622], [1.026, 0.95, 10.688], [9.152, 8.893, 6.546], [4.192, 6.049, 6.117], [2.104, 0.169, 5.472], [2.278, 7.878, 5.431], [9.487, 4.816, 5.527], [2.428, 1.607, 10.114], [1.284, 9.992, 11.343], [5.515, 5.344, 6.789], [2.284, 7.912, 8.514], [5.451, 9.716, 10.429], [2.138, 6.531, 7.691], [2.01, 1.713, 7.66], [9.035, 10.422, 9.095], [1.46, 8.412, 11.488], [0.174, 5.817, 11.353], [7.559, 2.992, 10.387], [3.814, 0.082, 8.54], [1.738, 9.137, 7.617], [10.44, 5.373, 9.824], [7.955, 1.952, 14.296], [5.611, 6.286, 11.276], [1.927, 1.047, 13.951], [6.718, 0.155, 10.84], [0.465, 4.179, 5.952], [3.65, 2.209, 5.675], [6.493, 4.774, 16.955], [7.504, 10.032, 22.524], [2.256, 3.021, 22.542], [5.218, 8.312, 18.326], [2.256, 10.026, 22.529], [4.699, 6.518, 22.59], [2.042, 8.6, 17.908], [6.128, 3.021, 21.05], [9.943, 3.025, 22.588], [7.503, 3.028, 22.518], [0.883, 10.026, 21.058], [9.945, 6.528, 22.581], [0.048, 8.446, 16.9], [6.185, 7.893, 16.662], [5.466, 2.456, 13.821], [3.724, 3.397, 18.561], [5.057, 2.886, 15.759], [7.846, 4.515, 18.457], [2.256, 6.528, 22.54], [4.699, 3.016, 22.585], [0.885, 3.028, 21.067], [4.614, 5.087, 18.07], [8.677, 10.355, 18.158], [10.268, 4.776, 20.772], [1.138, 10.304, 15.234], [2.292, 8.274, 20.578], [1.719, 0.263, 17.21], [3.583, 1.866, 16.417], [7.717, 2.882, 12.035], [7.54, 8.276, 20.573], [9.623, 8.092, 18.591], [10.266, 8.277, 20.766], [3.561, 6.987, 17.938], [2.295, 4.778, 20.585], [8.798, 8.276, 22.155], [3.548, 1.269, 22.163], [7.203, 1.278, 18.438], [1.178, 2.454, 18.607], [7.542, 4.784, 20.569], [3.018, 1.494, 18.318], [4.699, 10.018, 22.588], [8.779, 6.29, 18.314], [9.945, 10.026, 22.581], [8.795, 1.276, 22.152], [7.539, 1.277, 20.566], [7.947, 7.726, 14.408], [0.599, 9.792, 19.042], [10.267, 1.279, 20.768], [5.012, 1.269, 20.766], [6.176, 10.052, 18.932], [6.363, 3.137, 19.009], [5.017, 4.772, 20.775], [3.548, 8.268, 22.164], [6.339, 1.661, 16.706], [3.042, 7.343, 14.385], [8.795, 4.776, 22.155], [10.38, 1.002, 17.948], [6.129, 10.022, 21.055], [1.492, 6.284, 14.803], [10.144, 0.966, 16.003], [10.43, 9.214, 14.186], [2.292, 1.281, 20.578], [5.015, 8.27, 20.772], [4.097, 4.689, 16.174], [7.505, 6.527, 22.534], [8.849, 2.733, 18.163], [0.886, 6.527, 21.063], [6.134, 6.522, 21.06], [3.551, 4.769, 22.168], [6.942, 6.41, 15.383], [2.577, 8.723, 15.752], [5.162, 7.199, 14.037], [2.532, 8.123, 12.657], [7.91, 10.071, 15.348], [0.54, 3.33, 14.141], [0.846, 7.001, 18.859], [3.65, 9.734, 18.424], [1.15, 4.766, 16.983], [8.976, 3.856, 13.878], [9.986, 7.115, 14.115], [8.804, 5.43, 15.388], [5.938, 6.453, 18.993]]}, "structure_after_r2SCAN": {"cell_angstrom": [10.5, 10.5, 28.0], "elements": "Si O O Si O O O O O O O O O O Si O O O O Si O Si O Si O O O Si O O Si O Si Si O O O O O Si O O Si Si Si Si Si O O O O O O Si Si O O O Si Si Si Si O O O O O O Si Si O O O O Hf O O Hf Hf O O Hf O O O O O Hf Hf O O Hf Hf O O Hf O O O O O Hf O O O Hf Hf Hf O O Hf O O O Hf O O O O O O O O Hf O Hf Hf Hf Hf O O O O O O O O Hf Hf Hf Hf O O O Ra O O O Ra Dy Dy O O", "tags": "100111110011010010000000101011011001100100010100000110010011110011111001221221222221111112221121211121212221121212221122112211212111221212221111111111111", "positions_angstrom": [[5.482, 5.105, 9.993], [6.033, 1.217, 6.446], [3.886, 8.082, 8.762], [3.218, 4.464, 11.789], [0.596, 1.929, 11.891], [0.268, 7.303, 11.819], [10.354, 0.727, 9.572], [6.756, 4.184, 10.131], [4.447, 2.524, 8.173], [1.002, 2.716, 5.41], [2.911, 3.071, 12.47], [6.701, 1.603, 10.107], [8.086, 0.843, 8.132], [1.653, 7.84, 9.951], [3.244, 1.565, 8.702], [6.092, 9.52, 7.978], [1.908, 5.296, 11.444], [9.304, 9.105, 8.181], [6.905, 5.936, 6.175], [1.547, 9.244, 6.013], [5.449, 5.414, 8.425], [9.769, 4.477, 8.642], [0.288, 3.91, 7.542], [2.596, 6.413, 6.136], [6.755, 0.42, 12.428], [10.462, 9.365, 5.734], [8.154, 9.967, 10.386], [6.982, 0.121, 7.148], [6.823, 5.038, 13.433], [4.123, 4.346, 10.446], [2.14, 1.703, 6.024], [9.946, 5.119, 12.496], [5.686, 5.924, 12.727], [4.805, 9.402, 8.949], [7.857, 9.764, 6.08], [8.97, 3.234, 9.414], [4.13, 5.328, 12.85], [8.753, 5.523, 7.952], [1.642, 5.239, 5.538], [1.684, 2.245, 13.134], [5.622, 3.816, 6.274], [9.032, 7.354, 6.117], [8.516, 5.862, 6.388], [6.974, 1.932, 13.069], [4.952, 2.414, 6.622], [1.034, 0.924, 10.685], [9.152, 8.893, 6.546], [4.192, 6.049, 6.117], [2.104, 0.169, 5.472], [2.278, 7.878, 5.431], [9.487, 4.816, 5.527], [2.423, 1.601, 10.103], [1.274, 9.953, 11.284], [5.515, 5.344, 6.789], [2.284, 7.912, 8.514], [5.453, 9.705, 10.428], [2.138, 6.531, 7.691], [2.01, 1.713, 7.66], [9.042, 10.419, 9.092], [1.48, 8.378, 11.487], [0.352, 5.709, 11.335], [7.66, 2.92, 10.335], [3.814, 0.082, 8.54], [1.738, 9.137, 7.617], [10.45, 5.341, 9.823], [8.034, 1.9, 14.257], [5.777, 6.27, 11.122], [2.282, 0.844, 13.609], [6.733, 0.127, 10.828], [0.465, 4.179, 5.952], [3.65, 2.209, 5.675], [6.727, 4.49, 16.618], [8.026, 9.781, 22.087], [2.778, 2.77, 22.105], [5.618, 8.111, 17.98], [2.779, 9.774, 22.093], [5.222, 6.267, 22.154], [2.456, 8.353, 17.525], [6.651, 2.77, 20.613], [10.466, 2.774, 22.151], [8.026, 2.777, 22.081], [1.406, 9.775, 20.621], [10.468, 6.277, 22.145], [0.346, 8.103, 16.411], [6.59, 7.735, 16.328], [5.59, 2.503, 13.624], [4.348, 3.028, 18.125], [5.289, 2.762, 15.608], [8.302, 4.274, 17.927], [2.778, 6.277, 22.103], [5.222, 2.764, 22.149], [1.408, 2.776, 20.63], [4.964, 4.904, 17.818], [9.1, 10.113, 17.73], [10.791, 4.524, 20.335], [1.509, 10.068, 14.861], [2.814, 8.022, 20.141], [2.085, 0.011, 16.814], [3.702, 1.778, 15.973], [7.927, 2.774, 11.952], [8.063, 8.024, 20.136], [10.027, 7.854, 18.198], [10.789, 8.026, 20.329], [3.97, 6.821, 17.633], [2.818, 4.527, 20.148], [9.321, 8.025, 21.718], [4.07, 1.017, 21.726], [7.613, 1.028, 18.013], [1.622, 2.198, 18.26], [8.064, 4.532, 20.132], [3.424, 1.219, 17.894], [5.221, 9.767, 22.151], [9.166, 6.084, 18.018], [10.467, 9.775, 22.144], [9.317, 1.025, 21.715], [8.061, 1.025, 20.129], [8.309, 7.402, 14.164], [1.005, 9.528, 18.612], [10.79, 1.028, 20.331], [5.535, 1.018, 20.33], [6.632, 9.798, 18.538], [6.932, 2.889, 18.61], [5.54, 4.521, 20.338], [4.07, 8.017, 21.727], [6.456, 1.32, 16.455], [3.369, 7.153, 14.072], [9.318, 4.524, 21.718], [10.766, 0.78, 17.53], [6.652, 9.77, 20.619], [1.893, 6.037, 14.517], [10.498, 0.681, 15.582], [10.829, 8.987, 13.778], [2.814, 1.029, 20.141], [5.538, 8.018, 20.336], [4.336, 4.607, 15.945], [8.028, 6.276, 22.097], [9.308, 2.483, 17.624], [1.409, 6.275, 20.626], [6.657, 6.271, 20.624], [4.073, 4.518, 21.731], [7.24, 6.179, 15.146], [2.936, 8.511, 15.442], [5.478, 7.119, 13.818], [2.737, 8.075, 12.453], [8.202, 9.834, 14.921], [0.897, 3.103, 14.233], [1.287, 6.778, 18.43], [4.058, 9.542, 18.024], [1.603, 4.423, 16.633], [9.338, 3.586, 13.853], [10.386, 6.932, 14.207], [9.049, 5.099, 15.398], [6.373, 6.232, 18.576]]}, "notes_on_the_results": {"known_limit": "Where our DFT code holds a lanthanide's 4f shell in the core, it uses pslibrary's PAW files with an added f projector. That projector was set by agreement with VASP, so a repeat in VASP isn't wholly independent. "}, "run_times": ["melt and quench of 2 cells with the learned potential PET-MAD, 64 runs (153 atoms): 2,595 to 5,361 s each on 4 vCPUs (AMD EPYC, Intel Xeon).", "r²SCAN relaxation in our DFT code, 128 runs (153 atoms): 208 to 2,687 s each on 16 vCPUs (AMD EPYC, Intel Xeon).", "HSE06 single point in our DFT code, 4 runs (153 atoms): 413 to 945 s each on 16 vCPUs (AMD EPYC, Intel Xeon)."]}